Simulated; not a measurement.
{"material": "amorphous SiO₂/largely crystalline HfO₂ with an oxide layer of 50% Dy and 50% Li", "family": "dipole layers between amorphous silica and largely crystalline hafnia", "design": {"dopant": "Li", "codopant": "Dy", "share": 50}, "added_cations_1e14_per_cm2": {"Dy": 3.63, "Li": 3.63}, "method": "Learned potentials made this structure. NEP89 quenched the two films, and PET-MAD relaxed them, and then, with every mass set to 25 u, melted the middle of the stack at 5000 K, held it at 3200 K for 4.5 ps, cooled it to 1400 K in 9 ps and then to 100 K, and relaxed it. r²SCAN in our DFT code at 500 eV (PAW, Γ point, dipole correction) then relaxed it for up to 12 steps, towards 0.12 eV/Å. Atoms tagged 0 stayed where the potentials put them, and those tagged 2 moved as one body. The undoped stacks' and crystalline oxides' values were calculated beforehand in our DFT code, with the same PAW files. A threshold shift is the vacuum step of a blank, which is the same stack with a layer of HfO₂, less this stack's. The learned potential is poor for open 4f shells, so it melted Y in place of Dy, and only the DFT relaxation tells the two apart. There Dy is trivalent, with its 4f electrons held in the core, so their levels are left out of the gap.", "check_against_measurements": "This method missed its check: for six elements, differences between mean shifts were 0.32 V off, where 0.25 was allowed and predicting no change gives 0.44. That supports a large change's direction, and not its size. The other quantities are unchecked. Measured with Dy alone, in other stacks: about −0.25 V from a 1 nm cap, of which an unknown share reached the interface (Van Elshocht et al., Journal of Vacuum Science and Technology B 27, 209, 2009). No measured shift was compared for Li.", "limits": "There is no silicon channel, gate metal or fixed charge, and the layer was put at the interface by hand. The potentials have no explicit long-range electrostatics. PET-MAD's energies favour large dipoles more than r²SCAN's do, so it probably exaggerates differences between layers. The slab's free faces can set its gap. The melt's height is fixed by an assumed volume for each oxide, which the added thickness mostly repeats.", "note": "This is one small glass. Its step scatters from glass to glass by 0.6 to 1.2 V, depending on the layer, so only the mean of many is a prediction. A state's shares are as our DFT code divides it among the atoms, and another division would give other shares.", "caution": "Some of these results are doubtful; see the notes after them.", "zero_of_the_shifts": "The blank only adds HfO₂ to HfO₂, which should shift nothing, yet its vacuum step lies 0.26 ± 0.05 V from that of the stack with no layer, for an unknown cause. So the zero of these shifts is unsure by about that much, and those from the blank were mostly more negative than the measured ones.", "threshold_shift_of_all_cells_V": {"mean": -0.614, "standard_error": 0.071, "cells": 128, "mean_from_the_stack_with_no_layer": -0.349}, "r2SCAN": {"vacuum_step_hafnia_less_silica_eV": -0.39, "slab_gap_eV": 4.409, "highest_filled_state_shares": {"O": 0.95, "Si": 0.0, "Hf": 0.04, "Dy": 0.0, "Li": 0.0}, "lowest_empty_state_shares": {"O": 0.54, "Si": 0.13, "Hf": 0.3, "Dy": 0.01, "Li": 0.02}, "threshold_shift_V": -0.712, "largest_force_left_eV_per_angstrom": 0.098, "dopants": {"Dy": {"effective_coordination_number": 5.6, "oxygen_bond_angstrom": 2.273, "share_of_its_oxygens_on_Si": 0.3, "share_of_its_oxygens_on_Hf": 0.8}, "Li": {"effective_coordination_number": 3.02, "oxygen_bond_angstrom": 1.971, "share_of_its_oxygens_on_Si": 0.85, "share_of_its_oxygens_on_Hf": 0.23}}, "Si_O_Si_bridges": 43, "oxygens_on_one_Si": 10, "O_O_bonds": 0}, "structure_from_the_learned_potentials": {"cell_angstrom": [10.5, 10.5, 28.0], "elements": "O Si O Si O O Si Si O Si O Si O O O O Si O O O O Si Si O O O Si O O O O O Si O O O O Si O O O O Si O O Si Si Si O O O Si O O Si O O O O O O Si Si O O O O O Si Si Si Si O O O O O Hf O Hf O Hf O O O O Hf O O O Hf O O O Hf Hf O O O O O Hf O O O Hf O O O O O Hf Hf Hf Hf Hf Hf O O Hf O O O O Hf Hf O Hf O O Hf O Hf O O O O Hf Hf Hf O O O O Dy Li O Li Li O O Dy O Dy Li O O O O Dy", "tags": "1100011110000011101010000110011010101000100101000000110010011111111111001212111211112212122112111112212212221221121221222122121222221111221212111111111111111111", "positions_angstrom": [[4.178, 7.058, 13.262], [5.863, 2.664, 10.818], [5.775, 4.204, 5.418], [0.482, 7.724, 6.061], [7.397, 4.171, 7.428], [2.551, 3.292, 9.63], [5.542, 10.154, 10.779], [6.204, 9.394, 13.693], [8.701, 4.82, 15.301], [7.151, 4.893, 5.981], [1.87, 5.605, 8.297], [2.647, 4.184, 8.307], [4.549, 8.046, 6.319], [10.038, 4.964, 7.293], [6.726, 2.64, 9.459], [7.27, 5.232, 10.436], [6.489, 6.531, 9.747], [0.224, 9.252, 5.517], [7.686, 7.599, 9.469], [6.677, 8.81, 7.432], [5.196, 1.217, 11.0], [1.114, 0.074, 5.97], [10.056, 5.0, 5.662], [2.691, 8.866, 8.222], [0.391, 0.531, 7.338], [2.471, 2.233, 15.282], [3.024, 3.705, 11.126], [0.072, 7.45, 7.637], [1.223, 1.496, 5.188], [0.196, 6.143, 9.972], [3.263, 0.144, 13.032], [8.544, 4.627, 5.157], [2.857, 9.128, 9.818], [0.797, 4.043, 5.181], [2.516, 2.425, 11.954], [3.434, 2.932, 5.473], [6.912, 10.07, 9.896], [5.918, 7.465, 6.95], [4.088, 4.281, 7.572], [10.306, 6.548, 5.179], [6.952, 3.067, 11.944], [8.363, 1.619, 7.523], [0.286, 5.98, 8.317], [0.689, 0.688, 12.69], [2.669, 10.062, 6.023], [7.432, 4.628, 11.983], [9.507, 0.617, 8.145], [7.537, 9.067, 8.778], [5.611, 6.534, 8.243], [2.092, 7.518, 6.009], [8.942, 9.605, 8.25], [4.738, 3.371, 6.375], [8.904, 4.601, 12.663], [9.981, 1.208, 9.556], [7.131, 2.637, 7.912], [1.788, 3.089, 7.435], [0.968, 7.016, 12.553], [5.706, 2.26, 7.146], [6.842, 6.506, 6.013], [0.544, 4.199, 14.35], [4.444, 9.38, 9.904], [2.163, 0.812, 12.051], [9.459, 4.01, 14.132], [5.598, 7.022, 11.02], [4.65, 3.757, 11.005], [2.318, 7.791, 10.563], [5.203, 9.594, 14.971], [2.207, 10.499, 10.539], [5.637, 6.868, 12.678], [1.4, 6.501, 11.1], [1.808, 2.898, 5.797], [3.081, 8.616, 6.657], [2.151, 10.006, 15.217], [1.985, 8.988, 22.839], [9.003, 2.744, 18.912], [5.485, 8.986, 22.835], [1.97, 7.805, 18.652], [0.386, 6.531, 18.742], [3.77, 8.181, 17.018], [3.736, 2.588, 22.401], [10.439, 2.654, 16.802], [3.661, 1.395, 18.753], [9.058, 0.041, 15.55], [5.49, 2.079, 15.183], [3.738, 4.058, 21.01], [7.238, 4.057, 21.019], [7.46, 1.385, 15.227], [1.994, 6.545, 22.783], [7.241, 0.1, 13.697], [0.235, 4.061, 21.022], [7.235, 2.584, 22.405], [10.21, 8.04, 17.488], [5.498, 0.056, 19.165], [8.985, 6.544, 22.79], [3.676, 6.597, 18.548], [0.376, 1.545, 18.582], [7.357, 8.252, 17.399], [3.682, 5.192, 17.001], [2.024, 5.385, 19.228], [1.989, 3.737, 22.831], [7.239, 1.332, 20.819], [5.423, 9.325, 17.467], [3.744, 6.586, 20.825], [0.228, 1.335, 20.824], [0.195, 5.266, 17.221], [5.488, 5.175, 21.307], [0.233, 9.306, 21.025], [7.238, 6.584, 20.828], [5.358, 7.857, 18.892], [3.734, 9.306, 21.018], [8.983, 3.735, 22.839], [8.974, 4.191, 17.366], [3.836, 0.84, 15.022], [3.737, 7.837, 22.412], [1.74, 8.763, 16.815], [0.235, 7.84, 22.418], [8.985, 5.176, 21.315], [2.009, 0.267, 19.254], [5.487, 1.292, 22.771], [7.236, 7.836, 22.415], [3.734, 1.331, 20.819], [8.923, 0.138, 19.034], [7.238, 9.304, 21.02], [5.487, 6.542, 22.784], [8.957, 9.596, 17.287], [0.234, 2.588, 22.409], [5.403, 2.577, 18.586], [5.486, 10.42, 21.302], [0.238, 6.587, 20.833], [8.983, 8.988, 22.843], [1.984, 10.424, 21.308], [5.483, 3.734, 22.832], [7.003, 6.649, 18.719], [4.019, 0.394, 17.04], [7.492, 2.782, 16.875], [8.915, 5.639, 19.094], [1.984, 1.296, 22.776], [8.984, 10.424, 21.308], [7.24, 1.606, 18.671], [1.988, 5.177, 21.309], [7.031, 0.295, 17.058], [8.982, 1.293, 22.782], [0.465, 0.033, 17.21], [5.455, 5.357, 19.129], [1.8, 4.011, 16.435], [9.825, 0.98, 11.353], [5.52, 9.459, 12.213], [0.666, 6.142, 14.222], [7.542, 6.255, 15.298], [6.394, 5.432, 12.954], [8.998, 2.426, 14.278], [2.51, 8.332, 13.643], [1.531, 7.45, 15.363], [0.433, 1.171, 15.028], [1.242, 1.678, 9.03], [7.149, 5.442, 17.12], [2.148, 2.625, 18.256], [6.694, 7.815, 13.607], [2.365, 5.163, 11.342], [5.517, 3.984, 16.975]]}, "structure_after_r2SCAN": {"cell_angstrom": [10.5, 10.5, 28.0], "elements": "O Si O Si O O Si Si O Si O Si O O O O Si O O O O Si Si O O O Si O O O O O Si O O O O Si O O O O Si O O Si Si Si O O O Si O O Si O O O O O O Si Si O O O O O Si Si Si Si O O O O O Hf O Hf O Hf O O O O Hf O O O Hf O O O Hf Hf O O O O O Hf O O O Hf O O O O O Hf Hf Hf Hf Hf Hf O O Hf O O O O Hf Hf O Hf O O Hf O Hf O O O O Hf Hf Hf O O O O Dy Li O Li Li O O Dy O Dy Li O O O O Dy", "tags": "1100011110000011101010000110011010101000100101000000110010011111111111001212111211112212122112111112212212221221121221222122121222221111221212111111111111111111", "positions_angstrom": [[4.268, 6.858, 13.274], [5.857, 2.648, 10.814], [5.775, 4.204, 5.418], [0.482, 7.724, 6.061], [7.397, 4.171, 7.428], [2.573, 3.284, 9.617], [5.519, 10.149, 10.719], [6.199, 9.347, 13.464], [8.723, 4.778, 14.863], [7.151, 4.893, 5.981], [1.87, 5.605, 8.297], [2.647, 4.184, 8.307], [4.549, 8.046, 6.319], [10.038, 4.964, 7.293], [6.705, 2.608, 9.447], [7.288, 5.181, 10.278], [6.497, 6.504, 9.692], [0.224, 9.252, 5.517], [7.68, 7.6, 9.467], [6.677, 8.81, 7.432], [5.209, 1.2, 11.032], [1.114, 0.074, 5.97], [10.056, 5.0, 5.662], [2.691, 8.866, 8.222], [0.391, 0.531, 7.338], [2.471, 2.223, 15.004], [3.03, 3.712, 11.113], [0.072, 7.45, 7.637], [1.223, 1.496, 5.188], [0.199, 6.169, 9.962], [3.222, 0.05, 12.771], [8.544, 4.627, 5.157], [2.85, 9.159, 9.786], [0.797, 4.043, 5.181], [2.525, 2.41, 11.907], [3.434, 2.932, 5.473], [6.911, 10.078, 9.879], [5.918, 7.465, 6.95], [4.088, 4.281, 7.572], [10.306, 6.548, 5.179], [6.982, 3.057, 11.896], [8.363, 1.619, 7.523], [0.286, 5.98, 8.317], [0.64, 0.707, 12.48], [2.669, 10.062, 6.023], [7.528, 4.597, 11.803], [9.507, 0.617, 8.145], [7.537, 9.067, 8.778], [5.611, 6.534, 8.243], [2.092, 7.518, 6.009], [8.942, 9.605, 8.25], [4.738, 3.371, 6.375], [9.067, 4.552, 12.277], [9.964, 1.228, 9.546], [7.131, 2.637, 7.912], [1.788, 3.089, 7.435], [0.976, 7.01, 12.53], [5.706, 2.26, 7.146], [6.842, 6.506, 6.013], [0.622, 4.177, 14.036], [4.43, 9.455, 9.784], [2.113, 0.802, 11.878], [9.561, 3.961, 13.761], [5.571, 6.919, 10.951], [4.659, 3.75, 11.007], [2.34, 7.838, 10.585], [5.196, 9.546, 14.723], [2.16, 10.568, 10.347], [5.688, 6.787, 12.594], [1.41, 6.519, 11.081], [1.808, 2.898, 5.797], [3.081, 8.616, 6.657], [2.114, 10.003, 14.937], [1.895, 8.893, 22.352], [8.902, 2.708, 18.489], [5.396, 8.891, 22.348], [1.923, 7.742, 18.324], [0.313, 6.495, 18.281], [3.687, 8.176, 16.63], [3.646, 2.494, 21.914], [10.374, 2.66, 16.415], [3.578, 1.374, 18.304], [8.984, 0.017, 15.093], [5.454, 2.081, 14.769], [3.648, 3.963, 20.524], [7.148, 3.962, 20.532], [7.456, 1.402, 14.794], [1.904, 6.45, 22.297], [7.149, 0.107, 13.276], [0.145, 3.966, 20.536], [7.145, 2.489, 21.919], [10.134, 8.094, 17.203], [5.441, 0.017, 18.706], [8.895, 6.449, 22.304], [3.616, 6.551, 18.09], [0.264, 1.539, 18.173], [7.288, 8.208, 16.94], [3.645, 5.179, 16.535], [1.935, 5.29, 18.705], [1.899, 3.642, 22.344], [7.15, 1.237, 20.333], [5.37, 9.272, 17.025], [3.654, 6.491, 20.338], [0.138, 1.24, 20.338], [0.092, 5.294, 16.718], [5.398, 5.08, 20.82], [0.143, 9.212, 20.539], [7.149, 6.49, 20.342], [5.305, 7.791, 18.445], [3.644, 9.211, 20.532], [8.894, 3.64, 22.352], [8.906, 4.171, 16.927], [3.801, 0.848, 14.678], [3.647, 7.742, 21.925], [1.663, 8.874, 16.626], [0.145, 7.745, 21.932], [8.896, 5.081, 20.828], [1.94, 0.142, 18.731], [5.397, 1.197, 22.284], [7.146, 7.742, 21.928], [3.645, 1.236, 20.333], [8.806, 0.091, 18.589], [7.148, 9.209, 20.534], [5.397, 6.447, 22.298], [8.843, 9.577, 16.839], [0.144, 2.493, 21.922], [5.308, 2.535, 18.069], [5.397, 10.325, 20.815], [0.148, 6.492, 20.347], [8.894, 8.892, 22.356], [1.894, 10.328, 20.821], [5.393, 3.639, 22.345], [6.926, 6.58, 18.239], [3.965, 0.352, 16.64], [7.45, 2.758, 16.416], [8.838, 5.569, 18.623], [1.894, 1.201, 22.289], [8.894, 10.329, 20.822], [7.141, 1.569, 18.219], [1.899, 5.082, 20.822], [6.97, 0.281, 16.598], [8.892, 1.198, 22.295], [0.318, 0.064, 16.789], [5.391, 5.288, 18.648], [1.765, 4.022, 16.125], [9.673, 1.044, 11.345], [5.39, 9.292, 12.057], [0.487, 6.217, 14.203], [7.495, 6.175, 14.813], [6.581, 5.423, 12.85], [9.057, 2.39, 13.859], [2.598, 8.214, 13.597], [1.444, 7.48, 15.242], [0.414, 1.147, 14.728], [1.257, 1.612, 9.067], [7.073, 5.4, 16.619], [2.042, 2.583, 17.9], [6.76, 7.797, 13.435], [2.391, 5.185, 11.282], [5.446, 3.937, 16.439]]}, "notes_on_the_results": {"known_limit": "Where our DFT code holds a lanthanide's 4f shell in the core, it uses pslibrary's PAW files with an added f projector. That projector was set by agreement with VASP, so a repeat in VASP isn't wholly independent. "}, "run_times": ["melt and quench of 2 cells with the learned potential PET-MAD, 64 runs (160 atoms): 2,082 to 7,195 s each on 4 vCPUs (AMD EPYC, Intel Xeon).", "r²SCAN relaxation in our DFT code, 128 runs (160 atoms): 103 to 866 s each on 16 vCPUs (AMD EPYC, Intel Xeon).", "HSE06 single point in our DFT code, 4 runs (160 atoms): 633 to 886 s each on 16 vCPUs (AMD EPYC, Intel Xeon)."]}